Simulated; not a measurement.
{"formula": "InP", "space_group": "F-43m", "property": "the electronic and static permittivities, Born charges and optical vibrations at Γ", "method": {"name": "the dielectric response, starting from the crystal as relaxed in PBE0", "program": "our DFT code", "run_in": "PBE0", "by_quantity": ["birefringence: PBE0, of the electrons alone, at long wavelengths; in size", "refractive index: PBE0, of the electrons alone, at long wavelengths"], "in_general": "Perturbation theory gives the electronic permittivity and, except in most magnets, the Born charges. Where it can't take the ground state's functional, another stands in. Harmonic vibrations give the ions' part. Against measurements, r²SCAN's electronic permittivity was typically 5% off (HSE06's 2%), at worst 31% high or 66% low, and the top frequency 3%. Across 120 crystals, r²SCAN's static permittivity was typically 4% off below 20, and 21% above. Our DFT code gives the electrons' response and force constants. A repeat uses VASP. Our own scripts take slopes where runs give only forces or Berry phases, impose symmetry and sum rules, find the modes, and apply Gonze and Lee's formulas.", "caveats": ["Our DFT code calculated the response to a field and the vibrations at Γ by perturbation theory in PBE0, for the relaxed crystal. The field's k-mesh was a little too coarse. So the response is corrected by two thirds of the change that r²SCAN shows from that mesh to a converged one, since HSE06's electronic permittivity changed by about that share in our tests."]}, "values": {"electronic_permittivity": 8.92, "static_permittivity": 11.8, "refractive_index": 2.986, "birefringence": 0, "lowest_optical_vibration_at_Γ_in_cm⁻¹": 302, "highest_vibration_at_Γ_without_the_longitudinal_shift_in_cm⁻¹": 302, "highest_vibration_at_Γ_with_the_longitudinal_shift_in_cm⁻¹": 347}, "structure": {"cell": {"a": 5.896}, "sites": [["In", "4a", 0, 0, 0], ["P", "4c", 0.25, 0.25, 0.25]], "relaxed_in": "PBE0", "starting_structure": "a measured one from the Crystallography Open Database"}, "notes_on_the_results": {"notes": ["Our DFT code calculated the response to a field and the vibrations at Γ by perturbation theory in PBE0, for the relaxed crystal. The field's k-mesh was a little too coarse. So the response is corrected by two thirds of the change that r²SCAN shows from that mesh to a converged one, since HSE06's electronic permittivity changed by about that share in our tests. Uncorrected, its mean is 8.79.", "Electronic permittivity ε∞, with the ions held: 8.92. Well below the gap and above the vibrations, the mean gives a refractive index of 2.986.", "Born charges in e, as means over directions: In +2.58, P −2.58.", "Static permittivity, with the ions free and the cell held: 11.8. The ions' part comes from the vibration at 302 cm⁻¹, whose kinetic energy is 79% P and 21% In.", "Optical vibrations at Γ, without the longitudinal shift, in cm⁻¹: 302* (×3). Those marked * are infrared-active. With the field that a long polar wave brings, the highest frequency in any direction is 347 cm⁻¹."]}, "run_times": {"this_calculation": ["Our DFT code, PBE0 DFPT Γ-point phonons with their ground state (2 atoms, 432 k-points): 43 s on 16 vCPUs (Intel Xeon).", "Our DFT code, PBE0 single point (2 atoms, 6×6×6 k-mesh): 5 s on 16 vCPUs (Intel Xeon).", "Our DFT code, PBE0 DFPT permittivity and Born charges with their ground state, 2 runs (2 atoms): 14 s (6×6×6 k-mesh) and 52 s (9×9×9 k-mesh) on 16 vCPUs (Intel Xeon).", "Our DFT code, r²SCAN DFPT permittivity and Born charges with their ground state, 2 runs (2 atoms): 9 s (9×9×9 k-mesh) and 47 s (432 k-points, 1,536-point non-uniform k-mesh for the field's response in a reduced basis) on 4 vCPUs (AMD EPYC).", "Together these used 34 vCPU-minutes."]}}